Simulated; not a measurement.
{"film": "amorphous In–Ga oxide (In:Ga = 3:1)", "defect": "one added H", "series": "Added H atoms in amorphous In–Ga oxide (In:Ga = 3:1), from site to site", "method": "Plane-wave PAW DFT in our DFT code, at the one k-point (¼, ¼, ¼) and at the film's own fixed lattice. r²SCAN found the structures, with the middle of a smooth cutoff at 330 eV in the searches and then at 540 eV. HSE06, DD-PBE0 and HISS are single points at those structures, at 510 eV. DD-PBE0 has 1/ε∞ = 0.255 of exact exchange, by the film's calculated ε∞, and HISS is a double range-separated hybrid. An even number of electrons was relaxed without spin, and then tested for a lower magnetic state in r²SCAN, but in the hybrids only at saddles with a narrow gap. \"HSE06, relaxed\" is no single point, but has each structure converged again in HSE06. At each charge DFT relaxed starting structures about the site, and for a full shell that stayed there a learned potential proposed more. The lowest form at the site was taken, which needn't be the lowest in the cell. Where hops were searched, it then settled, step by step, into any lower minimum that it reaches with its electrons kept, either over less than 0.2 eV or, if that minimum is no hop away, by a way no higher than its lowest hop. Values are for the settled form unless they say otherwise. H was searched throughout one sphere, of radius 3.5 Å about an O, so its forms lie at different places. At +1 it's a hydroxyl. At −1 it was searched as H⁻ on metal, and separately as a hydroxyl beside two electrons that metals trap within 4.2 Å of the H, and a level takes the lower of those in each method unless it says otherwise. That second search mostly began by drawing two metals together as the O between them made way. It had no learned potential, hops or settling, so how fast its form arises is unknown, and charge 0 wasn't started from it. A hop moves an O or H by over 1.5 Å to another site, or changes what an H is bonded to. It keeps any trapped electrons at every minimum and saddle on its way, and in r²SCAN has a barrier back of at least 0.15 eV. Its barrier is r²SCAN's highest saddle over the start, with no zero-point energy or correction for images. Where it has several, those within 0.1 eV of that one were tested too, and some lower ones, as where its prefactor is large. Its rate adds the waiting time over any of them that lengthens the wait by a quarter or more in some method. An untested one may still be the slowest. A rate is along that one way, and counts no time in any minimum but the start. A hop's end may fall further. A single hop may be undone, so these aren't the activation energies of diffusion. Climbing-image nudged elastic bands (NEBs) ran towards the likeliest neighbouring minima. A saddle was sought at each hump, and any that converged was relaxed down both sides, until saddles, or NEBs with no hump, joined the two ends, or a few rounds had run. The lowest hops found are given, with each sort of end in turn. Rates are from harmonic transition-state theory with quantum modes and no thermal expansion, times Skodje and Truhlar's tunnelling factor for a parabolic barrier. A prefactor is one saddle's rate divided by exp(−barrier/kT), so it includes the zero-point energy, which the barrier leaves out. Every method's rate has r²SCAN's prefactor, in which any other mode within 15 cm⁻¹ of zero counts as 15. The modes are the whole cell's, at the lower cutoff. Structures and charges are r²SCAN's. In, Ga and Zn count as bonded to O within 2.65, 2.35 and 2.5 Å, and to H within 2.45, 2.2 and 2.25. A bond to O is broken or made if it passes that by 0.15 Å on both sides. Coordinates are in Å from the O, the vacant site, the H or the middle of two H.", "film's_making": "The film is modelled by 8 cubic, periodic and stoichiometric cells of 180 atoms, with no surface and no hydrogen of their own. A learned potential cooled each from a melt, at 10 K/ps from 1,900 to 700 K, at no pressure. r²SCAN relaxed the cells to zero pressure, though a cube keeps a shear stress of about 1 GPa, and aged them: it put a vacancy (neutral, and +2) or a proton at each O, or a hydride beside each metal atom, relaxed, undid that and relaxed again, and kept any form that was over 0.04 eV lower with no O–O or metal–metal bond. A wider search can still find lower ones. A sputtered or ALD film isn't made so, and its structure may differ.", "known_errors": "At 34 sites r²SCAN's search was repeated with twice the effort and another seed. Of their 50 lowest barriers, 37 stayed within 0.05 eV. The rest moved by a median of 24%, and three several-fold, mostly as the defect began in another form. At the full cutoff and with opposite finite differences, 12 hops' r²SCAN prefactors moved by 0.08 of a decade (root mean square; 20%), but the harmonic approximation itself wasn't tested. Converged again in cells eight times as large, in r²SCAN at the lower cutoff, 61 barriers moved by 0.10 eV (root mean square; 12% of their mean), and most where the defect rearranges the film widely. Nine more had saddles whose filled level lay over r²SCAN's conduction edge or within 0.3 eV of it, and at least four of those ionised. Even with their electrons kept at the defect, the nine fell by 25% on average (17% in HSE06 at those structures), and two by over 75%. At the same structures, 31 r²SCAN barriers differed in VASP by 0.05 eV (root mean square; 6%). Against the RPA at the same structures, 36 barriers of defects with H were on average 12% lower in r²SCAN, and 7 to 8% in HSE06 and DD-PBE0, while HISS's scattered by 12%. For 24 of bare vacancies, the root mean square difference was 5% in HSE06 and DD-PBE0, 10% in r²SCAN and 14% in HISS. ", "lab_check": "We found no measurement of single hops in a film, or of H⁻'s, so only H⁺'s long-range diffusion was tested. For H⁺ in crystalline In₂O₃, HSE06's diffusivity at 450 °C was 6 times the measured one, within our bar of 30 times, but its activation energy was 44% (0.21 eV) too high, which misses our bar of 25%. In amorphous InGaZnO₄, HSE06's diffusivity (a geometric mean of eight cells) was off from four measured ones by a factor of 12 (from the logarithms' root mean square), within the bar of 30, being about 12 times too low at 100 °C and 19 times too high at 400. Its activation energy was 54% (0.44 eV) over the slope through those four, which misses the bar of 25%, and the other methods' were 46 to 68% over. The search was widened after the first comparison, in which HSE06 had a factor of 14 and 61%. The four are from one study, by way of a later paper's figure, of films rich in H whose ratio we took to be 1:1:1, and don't lie on one line: deuterium's slope up to 200 °C is 0.89 eV, and H's from 300 °C is 1.29. In crystalline ZnO, where we set no bar as measured slopes disagree, HSE06's diffusivity at 300 °C was about 85 times two measured ones, which traps may lower. Models of films' anneals and transistors' drift that were built on like calculations have missed their tests against measurements.", "cell": {"atoms": "In54 Ga18 O108", "side_Å": 13.21, "film's_density_g/cm³": 6.51}, "site": "cell 5, site 78, an O that was chosen at random, apart from its cell's others", "charges": [{"charge": "+1", "start": {"hydrogen_is": "a hydroxyl", "hydrogen": [{"nearest_O_Å": 0.992, "next_O_Å": 1.87, "between_those_O_Å": 2.83, "nearest_O's_metals": "Ga at 2.08 Å (6 O), In at 2.14 Å (5 O), Ga at 2.16 Å (5 O)", "Bader_charge_e": 0.62}]}, "search": "19 relaxations at neighbouring places, 27 NEBs and 32 saddles", "hops": [{"hop": "the proton moves to another O", "saddles_on_the_way": 1, "H_moves_Å": [0.75], "film's_change": {"furthest_move": "O by 0.21 Å"}, "saddle": {"its_unstable_mode_moves_most": "H", "hydrogen": [{"nearest_O_Å": 1.24, "next_O_Å": 1.25, "between_those_O_Å": 2.48, "nearest_O's_metals": "Ga at 2.04 Å (6 O), Ga at 2.07 Å (5 O), In at 2.12 Å (5 O)", "Bader_charge_e": 0.61}], "atoms_within_3.5_Å_of_the_moving_H_xyz": "H 0.00 0.00 0.00; O 1.08 0.14 0.60; O -0.97 -0.11 -0.77; O 1.28 -0.26 -2.10; In -0.35 1.43 -2.17; O -2.13 0.10 1.58; Ga 2.44 0.74 -0.80; In -0.15 -1.78 -1.99; O 0.16 -2.24 1.53; In 0.72 1.30 2.33; O -0.56 2.50 1.23; Ga 1.95 -1.57 1.38; In -2.41 -1.59 0.39; O 1.48 2.22 -1.60; In -2.52 1.81 0.21; O -1.19 -3.06 -0.70; O 3.39 -0.72 0.29", "imaginary_wavenumber_cm⁻¹": 1008}, "end": {"hydrogen_is": "a hydroxyl", "hydrogen": [{"nearest_O_Å": 1.005, "next_O_Å": 1.75, "between_those_O_Å": 2.73, "nearest_O's_metals": "In at 2.20 Å (5 O), In at 2.30 Å (5 O), In at 2.46 Å (5 O), In at 2.58 Å (7 O)", "Bader_charge_e": 0.62}]}, "end_over_the_start_eV": {"r²SCAN": 0.04, "HSE06": 0.02, "DD-PBE0": 0.02, "HISS": 0.05, "HSE06, relaxed": 0.02}, "barrier_eV": {"r²SCAN": 0.21, "HSE06": 0.24, "DD-PBE0": 0.25, "HISS": 0.33, "HSE06, relaxed": 0.24}, "barrier's_range_across_methods": {"eV": 0.12, "percent_of_their_mean": 48}, "zero-point_change_eV": -0.13, "rates": {"100 °C": {"prefactor_THz": 330.0, "log10_of_the_rate_per_second": {"r²SCAN": 11.7, "HSE06": 11.2, "DD-PBE0": 11.1, "HISS": 10.0, "HSE06, relaxed": 11.3}, "range_in_decades": 1.7, "H's_rate_over_D's": 3.5}, "250 °C": {"prefactor_THz": 110.0, "log10_of_the_rate_per_second": {"HSE06": 11.7, "DD-PBE0": 11.6, "HISS": 10.8, "HSE06, relaxed": 11.7}, "range_in_decades": 0.9, "H's_rate_over_D's": 2.6}, "400 °C": {"prefactor_THz": 59.0, "log10_of_the_rate_per_second": {"DD-PBE0": 11.9, "HISS": 11.3}, "range_in_decades": 0.6, "H's_rate_over_D's": 2.1}}, "notes": ["No rate is given where the highest saddle counted, with its zero-point energy, is under 2kT, or where it would pass kT/h, as the theory then fails."]}, {"hop": "the proton moves to another O", "saddles_on_the_way": 1, "H_moves_Å": [1.51], "film's_change": {"furthest_move": "O by 0.23 Å"}, "saddle": {"its_unstable_mode_moves_most": "H", "hydrogen": [{"nearest_O_Å": 1.199, "next_O_Å": 1.26, "between_those_O_Å": 2.36, "nearest_O's_metals": "Ga at 2.09 Å (5 O), In at 2.17 Å (6 O), In at 2.20 Å (5 O)", "Bader_charge_e": 0.61}], "atoms_within_3.5_Å_of_the_moving_H_xyz": "H 0.00 0.00 0.00; O -0.21 -1.08 0.47; O 0.83 0.94 -0.14; Ga 1.84 -0.69 0.54; In 0.37 2.25 1.44; O -1.74 0.73 -1.96; O -2.44 1.00 0.69; In -1.43 -0.82 2.24; O -0.17 0.73 2.80; In -2.84 -0.62 -0.59; In -0.59 -0.85 -2.87; Ga 2.06 1.62 -1.67; O 1.95 -2.41 -0.26; O 0.88 0.63 -2.92; O -1.58 -2.18 -1.60; In -0.10 -3.14 -0.30; O 3.12 0.16 -0.61; O 2.20 -0.78 2.31", "imaginary_wavenumber_cm⁻¹": 1110}, "end": {"hydrogen_is": "a hydroxyl", "hydrogen": [{"nearest_O_Å": 0.983, "next_O_Å": 1.89, "between_those_O_Å": 2.57, "nearest_O's_metals": "Ga at 2.13 Å (5 O), In at 2.18 Å (6 O), In at 2.23 Å (5 O)", "Bader_charge_e": 0.6}]}, "end_over_the_start_eV": {"r²SCAN": 0.63, "HSE06": 0.66, "DD-PBE0": 0.67, "HISS": 0.73, "HSE06, relaxed": 0.67}, "barrier_eV": {"r²SCAN": 0.85, "HSE06": 0.91, "DD-PBE0": 0.92, "HISS": 1.05, "HSE06, relaxed": 0.91}, "barrier's_range_across_methods": {"eV": 0.2, "percent_of_their_mean": 21}, "zero-point_change_eV": -0.15, "rates": {"100 °C": {"prefactor_THz": 1600.0, "log10_of_the_rate_per_second": {"r²SCAN": 3.7, "HSE06": 2.9, "DD-PBE0": 2.8, "HISS": 1.0, "HSE06, relaxed": 2.9}, "range_in_decades": 2.7, "H's_rate_over_D's": 3.9}, "250 °C": {"prefactor_THz": 430.0, "log10_of_the_rate_per_second": {"r²SCAN": 6.4, "HSE06": 5.8, "DD-PBE0": 5.8, "HISS": 4.5, "HSE06, relaxed": 5.8}, "range_in_decades": 1.9, "H's_rate_over_D's": 2.7}, "400 °C": {"prefactor_THz": 230.0, "log10_of_the_rate_per_second": {"r²SCAN": 8.0, "HSE06": 7.5, "DD-PBE0": 7.5, "HISS": 6.5, "HSE06, relaxed": 7.5}, "range_in_decades": 1.5, "H's_rate_over_D's": 2.2}}}, {"hop": "the proton moves to another O", "saddles_on_the_way": 1, "H_moves_Å": [1.66], "film's_change": {"furthest_move": "O by 0.37 Å", "bonds_broken": "1 In–O"}, "saddle": {"its_unstable_mode_moves_most": "H", "hydrogen": [{"nearest_O_Å": 1.225, "next_O_Å": 1.25, "between_those_O_Å": 2.39, "nearest_O's_metals": "Ga at 1.95 Å (6 O), In at 2.12 Å (5 O), Ga at 2.27 Å (5 O)", "Bader_charge_e": 0.59}], "atoms_within_3.5_Å_of_the_moving_H_xyz": "H 0.00 0.00 0.00; O 0.87 -0.85 0.10; O -0.58 1.01 0.43; In 0.63 0.10 1.98; Ga 2.14 -0.43 -1.32; O 1.17 1.03 -2.16; O -1.68 -1.36 -1.61; In -0.65 0.15 -2.72; Ga -0.40 2.73 -0.51; O -2.37 -1.16 1.05; In -2.80 0.47 -0.43; O -1.59 1.84 -1.78; O 0.94 -1.46 -2.59; Ga 1.72 -2.82 0.87; O 3.33 0.83 -0.48; O -0.09 -1.42 3.18", "imaginary_wavenumber_cm⁻¹": 1178}, "end": {"hydrogen_is": "a hydroxyl", "hydrogen": [{"nearest_O_Å": 0.972, "next_O_Å": 2.04, "between_those_O_Å": 2.69, "nearest_O's_metals": "Ga at 1.99 Å (5 O), In at 2.15 Å (5 O)", "Bader_charge_e": 0.57}]}, "end_over_the_start_eV": {"r²SCAN": 0.45, "HSE06": 0.41, "DD-PBE0": 0.41, "HISS": 0.4, "HSE06, relaxed": 0.41}, "barrier_eV": {"r²SCAN": 0.91, "HSE06": 0.95, "DD-PBE0": 0.96, "HISS": 1.05, "HSE06, relaxed": 0.95}, "barrier's_range_across_methods": {"eV": 0.14, "percent_of_their_mean": 15}, "zero-point_change_eV": -0.14, "rates": {"100 °C": {"prefactor_THz": 2000.0, "log10_of_the_rate_per_second": {"r²SCAN": 3.0, "HSE06": 2.4, "DD-PBE0": 2.3, "HISS": 1.1, "HSE06, relaxed": 2.4}, "range_in_decades": 1.9, "H's_rate_over_D's": 5.9}, "250 °C": {"prefactor_THz": 430.0, "log10_of_the_rate_per_second": {"r²SCAN": 5.9, "HSE06": 5.5, "DD-PBE0": 5.4, "HISS": 4.5, "HSE06, relaxed": 5.4}, "range_in_decades": 1.4, "H's_rate_over_D's": 3.1}, "400 °C": {"prefactor_THz": 210.0, "log10_of_the_rate_per_second": {"r²SCAN": 7.5, "HSE06": 7.2, "DD-PBE0": 7.1, "HISS": 6.5, "HSE06, relaxed": 7.2}, "range_in_decades": 1.1, "H's_rate_over_D's": 2.4}}}]}, {"charge": "−1", "start": {"hydrogen_is": "H on metal", "hydrogen": [{"nearest_O_Å": 2.338, "its_metals": "In at 1.84 Å (6 O), In at 2.15 Å (6 O), In at 2.30 Å (5 O)", "Bader_charge_e": -0.47}]}, "search": "22 relaxations at neighbouring places, 14 NEBs and 16 saddles", "ionising": "It can give electrons to the conduction band, as it becomes a hydroxyl. In r²SCAN the lowest such way found has its top 0.64 eV over the start. That is only an upper bound, and has no rate, since the band lies well over its true edge at this k-point.", "hops": [{"hop": "H moves among the metals", "saddles_on_the_way": 1, "H_moves_Å": [3.14], "film's_change": {"furthest_move": "O by 0.88 Å", "move_over_0.5_Å": "2 O", "bonds_broken": "1 In–O", "bonds_made": "1 In–O"}, "saddle": {"its_unstable_mode_moves_most": "H", "hydrogen": [{"nearest_O_Å": 2.402, "its_metals": "In at 1.96 Å (5 O), In at 2.32 Å (6 O)", "Bader_charge_e": -0.49}], "atoms_within_3.5_Å_of_the_moving_H_xyz": "H 0.00 0.00 0.00; In -0.86 -0.77 1.58; In 1.22 -0.52 -1.90; O 1.81 1.46 -0.61; O -1.88 -1.52 -0.14; O -0.45 0.88 -2.35; In -2.27 0.16 -1.34; O 0.93 0.08 2.48; In 0.09 2.58 -1.21; In 2.03 1.46 1.51; O 0.74 -2.36 1.76; O 2.75 -1.42 -0.80; O -1.77 0.89 2.66; O -0.13 -1.92 -2.83; In -1.06 -3.02 -1.29", "imaginary_wavenumber_cm⁻¹": 367}, "end": {"hydrogen_is": "H on metal", "hydrogen": [{"nearest_O_Å": 2.403, "its_metals": "In at 1.88 Å (5 O), In at 2.00 Å (5 O)", "Bader_charge_e": -0.46}]}, "end_over_the_start_eV": {"r²SCAN": -0.23, "HSE06": -0.21, "DD-PBE0": -0.21, "HISS": -0.23, "HSE06, relaxed": -0.2}, "barrier_eV": {"r²SCAN": 0.49, "HSE06": 0.56, "DD-PBE0": 0.56, "HISS": 0.67, "HSE06, relaxed": 0.57}, "barrier's_range_across_methods": {"eV": 0.17, "percent_of_their_mean": 30}, "zero-point_change_eV": -0.08, "rates": {"100 °C": {"prefactor_THz": 130.0, "log10_of_the_rate_per_second": {"r²SCAN": 7.4, "HSE06": 6.5, "DD-PBE0": 6.5, "HISS": 5.1, "HSE06, relaxed": 6.4}, "range_in_decades": 2.3, "H's_rate_over_D's": 1.8}, "250 °C": {"prefactor_THz": 82.0, "log10_of_the_rate_per_second": {"r²SCAN": 9.2, "HSE06": 8.5, "DD-PBE0": 8.5, "HISS": 7.5, "HSE06, relaxed": 8.4}, "range_in_decades": 1.7, "H's_rate_over_D's": 1.6}, "400 °C": {"prefactor_THz": 68.0, "log10_of_the_rate_per_second": {"r²SCAN": 10.1, "HSE06": 9.6, "DD-PBE0": 9.6, "HISS": 8.9, "HSE06, relaxed": 9.6}, "range_in_decades": 1.3, "H's_rate_over_D's": 1.5}}}, {"hop": "H moves among the metals", "saddles_on_the_way": 1, "H_moves_Å": [2.83], "film's_change": {"furthest_move": "O by 1.01 Å", "move_over_0.5_Å": "5 O", "bonds_broken": "2 In–O and 1 Ga–O", "bonds_made": "2 In–O"}, "saddle": {"its_unstable_mode_moves_most": "H", "hydrogen": [{"nearest_O_Å": 2.322, "its_metals": "In at 2.03 Å (5 O), In at 2.05 Å (4 O)", "Bader_charge_e": -0.45}], "atoms_within_3.5_Å_of_the_moving_H_xyz": "H 0.00 0.00 0.00; In 0.00 -0.12 -2.03; In 0.77 1.58 1.05; O 0.61 1.99 -1.02; O 1.70 -1.19 -1.29; O -0.43 0.52 2.41; O -2.32 -0.79 -0.52; In -2.05 -0.51 1.49; O -0.37 -2.05 1.54; In 0.83 -2.81 -0.03; Ga 0.63 -1.15 2.96; O 2.36 -1.82 1.32; O -1.62 1.30 -2.57; In 3.34 -0.41 0.01; O 2.88 1.49 1.03", "imaginary_wavenumber_cm⁻¹": 120}, "end": {"hydrogen_is": "H on metal", "hydrogen": [{"nearest_O_Å": 2.386, "its_metals": "In at 1.83 Å (4 O), In at 1.96 Å (6 O)", "Bader_charge_e": -0.44}]}, "end_over_the_start_eV": {"r²SCAN": 0.14, "HSE06": 0.17, "DD-PBE0": 0.17, "HISS": 0.16, "HSE06, relaxed": 0.18}, "barrier_eV": {"r²SCAN": 0.7, "HSE06": 0.73, "DD-PBE0": 0.73, "HISS": 0.77, "HSE06, relaxed": 0.74}, "barrier's_range_across_methods": {"eV": 0.07, "percent_of_their_mean": 10}, "zero-point_change_eV": -0.05, "rates": {"100 °C": {"prefactor_THz": 84.0, "log10_of_the_rate_per_second": {"r²SCAN": 4.5, "HSE06": 4.0, "DD-PBE0": 4.0, "HISS": 3.5, "HSE06, relaxed": 3.9}, "range_in_decades": 1.0, "H's_rate_over_D's": 1.3}, "250 °C": {"prefactor_THz": 66.0, "log10_of_the_rate_per_second": {"r²SCAN": 7.1, "HSE06": 6.8, "DD-PBE0": 6.8, "HISS": 6.4, "HSE06, relaxed": 6.6}, "range_in_decades": 0.7, "H's_rate_over_D's": 1.2}, "400 °C": {"prefactor_THz": 59.0, "log10_of_the_rate_per_second": {"r²SCAN": 8.5, "HSE06": 8.3, "DD-PBE0": 8.3, "HISS": 8.0, "HSE06, relaxed": 8.2}, "range_in_decades": 0.5, "H's_rate_over_D's": 1.1}}}]}], "note_on_the_runs": "A run of rough relaxations has up to four, with the time of all and the steps of the longest.", "run_times": ["rough r²SCAN relaxations of a search, in our DFT code, 11 runs (181 atoms): 233 to 625 s each on 8 vCPUs (AMD EPYC).", "rough r²SCAN bands, with their saddles and descents, in our DFT code, 41 runs (181 atoms): 187 to 2,814 s each on 8 vCPUs (AMD EPYC).", "r²SCAN saddle search and single point, in our DFT code, 6 runs (181 atoms): 230 to 475 s each on 8 vCPUs (AMD EPYC).", "single points in HSE06, DD-PBE0, HISS, with the search for lower states, in our DFT code, 10 runs (181 atoms): 39 to 68 s each on one H200.", "HSE06 saddle search and single point, in our DFT code, 5 runs (181 atoms): 29 to 30 s each on one H200.", "r²SCAN relaxation and single point, in our DFT code, 5 runs (181 atoms): 193 to 315 s each on 8 vCPUs (AMD EPYC).", "HSE06 relaxation and single point, in our DFT code, 5 runs (181 atoms): 21 to 27 s each on one H200.", "the whole cell's rough r²SCAN force constants, by finite differences, in our DFT code, 7 runs (181 atoms): 173 to 215 s each on one H200."]}